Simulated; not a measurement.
{"material": "amorphous SiO₂/largely crystalline HfO₂ with an oxide layer of 50% Ca and 50% La", "family": "dipole layers between amorphous silica and largely crystalline hafnia", "design": {"dopant": "Ca", "codopant": "La", "share": 50}, "added_cations_1e14_per_cm2": {"Ca": 3.63, "La": 3.63}, "method": "Learned potentials made this structure. NEP89 quenched the two films, and PET-MAD relaxed them, and then, with every mass set to 25 u, melted the middle of the stack at 5000 K, held it at 3200 K for 4.5 ps, cooled it to 1400 K in 9 ps and then to 100 K, and relaxed it. r²SCAN at 500 eV (PAW, Γ point, dipole correction) then relaxed it for up to 12 steps, towards 0.12 eV/Å. Atoms tagged 0 stayed where the potentials put them, and those tagged 2 moved as one body. The undoped stacks' and crystalline oxides' values were calculated beforehand in the DFT code, with the same PAW files. A threshold shift is the vacuum step of a blank, which is the same stack with a layer of HfO₂, less this stack's.", "check_against_measurements": "This method missed its check: for six elements, differences between mean shifts were 0.32 V off, where 0.25 was allowed and predicting no change gives 0.44. That supports a large change's direction, and not its size. The other quantities are unchecked. No measured shift was compared for Ca.", "limits": "There is no silicon channel, gate metal or fixed charge, and the layer was put at the interface by hand. The potentials have no explicit long-range electrostatics. PET-MAD's energies favour large dipoles more than r²SCAN's do, so it probably exaggerates differences between layers. The slab's free faces can set its gap. The melt's height is fixed by an assumed volume for each oxide, which the added thickness mostly repeats.", "note": "This is one small glass. Its step scatters from glass to glass by 0.6 to 1.2 V, depending on the layer, so only the mean of many is a prediction. A state's shares are as the DFT code divides it among the atoms, and another division would give other shares.", "zero_of_the_shifts": "The blank only adds HfO₂ to HfO₂, which should shift nothing, yet its vacuum step lies 0.26 ± 0.05 V from that of the stack with no layer, for an unknown cause. So the zero of these shifts is unsure by about that much, and those from the blank were mostly more negative than the measured ones.", "threshold_shift_of_all_cells_V": {"mean": -0.722, "standard_error": 0.076, "cells": 127, "mean_from_the_stack_with_no_layer": -0.454}, "r2SCAN": {"vacuum_step_hafnia_less_silica_eV": -1.369, "slab_gap_eV": 4.181, "highest_filled_state_shares": {"Si": 0.01, "O": 0.9, "Hf": 0.0, "La": 0.06, "Ca": 0.02}, "lowest_empty_state_shares": {"Si": 0.0, "O": 0.41, "Hf": 0.54, "La": 0.03, "Ca": 0.01}, "threshold_shift_V": -0.472, "largest_force_left_eV_per_angstrom": 0.089, "dopants": {"Ca": {"effective_coordination_number": 4.62, "oxygen_bond_angstrom": 2.339, "share_of_its_oxygens_on_Si": 0.27, "share_of_its_oxygens_on_Hf": 0.67}, "La": {"effective_coordination_number": 4.8, "oxygen_bond_angstrom": 2.401, "share_of_its_oxygens_on_Si": 0.5, "share_of_its_oxygens_on_Hf": 0.59}}, "Si_O_Si_bridges": 43, "oxygens_on_one_Si": 10, "O_O_bonds": 0}, "structure_from_the_learned_potentials": {"cell_angstrom": [10.5, 10.5, 29.0], "elements": "Si O O O O Si Si O O O Si O Si O O Si Si O Si Si O O O O O O O Si O O Si O O O O O O O Si O Si Si O O Si O Si O O O O Si O O O O Si O O O Si O O Si O O Si O O Si Si Si O O O O Hf O O Hf Hf O O O O O Hf O O O O O Hf O O O Hf O O O O O O Hf O O Hf Hf Hf O O O O O Hf O O Hf Hf Hf O O Hf O O Hf O O O O Hf Hf O O Hf O Hf O Hf Hf O Hf Hf O La Ca O O O Ca O Ca O O La La Ca O La O O O", "tags": "111110100100100011010101010011010011110010011010100100100001111001011011112111211211121112121122212211112122121221111112222221212122112222122222111111111111111111", "positions_angstrom": [[9.223, 2.467, 12.318], [3.735, 7.668, 19.713], [1.899, 8.292, 10.642], [0.219, 9.752, 12.174], [8.768, 4.02, 12.688], [1.683, 9.349, 5.828], [9.161, 6.838, 9.518], [3.358, 4.165, 8.424], [4.925, 0.256, 5.585], [8.44, 8.111, 10.152], [9.61, 0.079, 6.012], [5.833, 0.377, 8.052], [4.954, 2.043, 10.729], [0.012, 7.313, 8.704], [5.95, 8.423, 5.256], [5.747, 9.278, 8.322], [7.808, 1.688, 9.785], [2.539, 3.904, 12.674], [7.364, 8.308, 6.1], [4.073, 3.523, 13.133], [2.105, 6.207, 7.671], [0.266, 2.267, 12.6], [8.967, 1.576, 5.834], [1.891, 9.932, 18.394], [4.511, 8.769, 7.377], [5.878, 8.895, 9.856], [7.072, 8.589, 7.683], [4.584, 9.181, 5.782], [7.82, 0.11, 10.132], [2.648, 10.428, 11.941], [1.116, 0.447, 8.133], [6.32, 2.3, 9.949], [8.209, 4.13, 6.524], [3.106, 8.949, 5.105], [0.494, 5.554, 12.669], [2.919, 6.386, 12.19], [8.284, 1.359, 13.089], [5.084, 0.606, 11.493], [8.014, 2.541, 6.756], [8.266, 6.064, 8.425], [8.422, 0.722, 14.599], [0.682, 6.831, 7.299], [0.907, 7.991, 6.221], [7.077, 1.298, 15.366], [4.205, 10.002, 12.275], [1.533, 2.036, 8.118], [7.318, 9.171, 10.662], [8.243, 2.182, 8.328], [1.726, 5.055, 10.28], [2.145, 10.183, 7.14], [6.48, 2.259, 6.348], [1.363, 9.773, 11.088], [10.131, 0.107, 7.57], [10.202, 5.732, 6.643], [4.782, 4.737, 13.948], [7.892, 6.78, 5.931], [8.597, 5.654, 6.875], [3.987, 2.076, 7.158], [8.492, 9.428, 5.692], [9.368, 5.77, 10.716], [1.871, 5.154, 11.924], [3.702, 6.595, 9.711], [8.883, 2.37, 10.746], [5.31, 1.259, 6.789], [0.48, 10.253, 5.134], [3.645, 1.978, 9.764], [3.064, 2.584, 8.356], [1.143, 0.031, 9.689], [4.297, 8.422, 11.758], [2.675, 5.5, 8.991], [3.213, 7.459, 11.008], [9.391, 5.469, 12.319], [5.383, 1.779, 18.359], [2.516, 4.314, 17.184], [1.961, 9.36, 22.082], [6.908, 8.195, 19.207], [5.044, 0.92, 15.195], [3.904, 2.056, 13.779], [8.96, 9.36, 22.08], [0.148, 6.762, 18.082], [3.134, 5.711, 18.514], [3.711, 9.034, 23.894], [7.507, 10.493, 20.336], [3.392, 2.619, 19.599], [0.142, 7.908, 19.83], [1.957, 1.387, 21.88], [0.563, 3.682, 18.188], [0.319, 2.679, 20.001], [4.947, 4.256, 18.075], [5.46, 4.108, 22.08], [6.996, 8.853, 12.187], [8.961, 4.112, 22.083], [5.64, 6.751, 19.733], [4.052, 5.164, 20.249], [3.71, 1.341, 23.834], [0.209, 6.593, 23.845], [3.712, 10.473, 22.364], [7.345, 2.73, 19.67], [7.211, 6.592, 23.84], [1.962, 4.112, 22.079], [5.042, 2.976, 15.944], [1.155, 9.53, 15.176], [7.081, 5.007, 16.214], [5.412, 3.383, 19.864], [0.213, 3.782, 23.893], [9.432, 2.516, 17.917], [5.46, 7.887, 23.47], [0.209, 10.475, 22.364], [5.245, 5.182, 15.996], [7.209, 3.782, 23.895], [3.315, 0.955, 16.18], [0.21, 9.035, 23.893], [8.958, 1.388, 21.883], [10.021, 5.119, 17.25], [3.663, 2.549, 17.448], [4.505, 9.958, 13.853], [1.607, 1.956, 17.79], [8.975, 1.611, 19.751], [8.833, 9.014, 19.561], [8.96, 7.888, 23.471], [8.962, 6.639, 21.886], [3.712, 6.592, 23.842], [5.46, 2.636, 23.47], [5.458, 1.387, 21.884], [0.21, 1.342, 23.836], [1.882, 1.273, 19.737], [7.208, 9.033, 23.894], [3.408, 10.363, 20.311], [5.458, 6.635, 21.886], [1.198, 5.352, 19.292], [8.96, 2.636, 23.469], [1.959, 7.889, 23.474], [4.904, 6.637, 17.652], [6.752, 5.191, 20.163], [0.211, 5.227, 22.371], [5.461, 9.358, 22.078], [3.711, 5.225, 22.369], [7.211, 1.341, 23.841], [2.074, 8.695, 19.911], [7.211, 5.224, 22.368], [1.959, 6.639, 21.889], [1.96, 2.637, 23.466], [7.212, 10.475, 22.367], [3.71, 3.783, 23.894], [7.351, 2.939, 17.109], [10.025, 8.455, 13.782], [0.145, 0.02, 20.291], [8.352, 9.596, 14.817], [4.888, 3.318, 11.733], [5.499, 10.254, 19.219], [8.597, 6.599, 13.146], [3.013, 9.105, 16.454], [5.67, 7.022, 15.023], [2.009, 7.278, 17.637], [6.216, 6.84, 12.916], [1.49, 1.021, 13.972], [0.13, 0.182, 16.957], [9.136, 8.032, 17.707], [7.004, 8.29, 16.457], [8.854, 0.054, 18.332], [9.797, 1.302, 15.213], [5.373, 9.83, 16.618]]}, "structure_after_r2SCAN": {"cell_angstrom": [10.5, 10.5, 29.0], "elements": "Si O O O O Si Si O O O Si O Si O O Si Si O Si Si O O O O O O O Si O O Si O O O O O O O Si O Si Si O O Si O Si O O O O Si O O O O Si O O O Si O O Si O O Si O O Si Si Si O O O O Hf O O Hf Hf O O O O O Hf O O O O O Hf O O O Hf O O O O O O Hf O O Hf Hf Hf O O O O O Hf O O Hf Hf Hf O O Hf O O Hf O O O O Hf Hf O O Hf O Hf O Hf Hf O Hf Hf O La Ca O O O Ca O Ca O O La La Ca O La O O O", "tags": "111110100100100011010101010011010011110010011010100100100001111001011011112111211211121112121122212211112122121221111112222221212122112222122222111111111111111111", "positions_angstrom": [[9.093, 2.595, 12.333], [3.45, 7.891, 19.694], [1.843, 8.319, 10.706], [0.179, 9.877, 12.184], [8.652, 4.144, 12.733], [1.683, 9.349, 5.828], [9.142, 6.884, 9.509], [3.358, 4.165, 8.424], [4.925, 0.256, 5.585], [8.449, 8.202, 10.084], [9.61, 0.079, 6.012], [5.833, 0.377, 8.052], [4.92, 2.074, 10.724], [0.012, 7.313, 8.704], [5.95, 8.423, 5.256], [5.747, 9.278, 8.322], [7.762, 1.754, 9.79], [2.467, 3.933, 12.65], [7.364, 8.308, 6.1], [4.01, 3.597, 13.09], [2.105, 6.207, 7.671], [0.141, 2.406, 12.601], [8.967, 1.576, 5.834], [1.625, 10.123, 18.388], [4.511, 8.769, 7.377], [5.882, 8.924, 9.863], [7.072, 8.589, 7.683], [4.584, 9.181, 5.782], [7.805, 0.186, 10.174], [2.618, 10.493, 11.935], [1.116, 0.447, 8.133], [6.258, 2.34, 9.899], [8.209, 4.13, 6.524], [3.106, 8.949, 5.105], [0.446, 5.588, 12.655], [2.879, 6.406, 12.181], [8.138, 1.485, 13.079], [5.071, 0.649, 11.505], [8.014, 2.541, 6.756], [8.266, 6.064, 8.425], [8.252, 0.896, 14.61], [0.682, 6.831, 7.299], [0.907, 7.991, 6.221], [6.91, 1.492, 15.364], [4.166, 10.067, 12.292], [1.533, 2.036, 8.118], [7.323, 9.225, 10.657], [8.243, 2.182, 8.328], [1.693, 5.074, 10.258], [2.145, 10.183, 7.14], [6.48, 2.259, 6.348], [1.332, 9.819, 11.106], [10.131, 0.107, 7.57], [10.202, 5.732, 6.643], [4.691, 4.827, 13.902], [7.892, 6.78, 5.931], [8.597, 5.654, 6.875], [3.987, 2.076, 7.158], [8.492, 9.428, 5.692], [9.281, 5.865, 10.756], [1.813, 5.19, 11.902], [3.668, 6.631, 9.721], [8.769, 2.52, 10.759], [5.31, 1.259, 6.789], [0.48, 10.253, 5.134], [3.612, 1.971, 9.767], [3.064, 2.584, 8.356], [1.142, 0.033, 9.682], [4.257, 8.48, 11.768], [2.675, 5.5, 8.991], [3.175, 7.496, 11.023], [9.338, 5.566, 12.358], [5.134, 1.989, 18.371], [2.278, 4.505, 17.162], [1.687, 9.614, 22.066], [6.632, 8.406, 19.206], [4.881, 1.073, 15.223], [3.839, 2.138, 13.748], [8.686, 9.614, 22.064], [-0.128, 6.95, 18.089], [2.855, 5.918, 18.486], [3.438, 9.288, 23.878], [7.248, 10.724, 20.319], [3.138, 2.836, 19.574], [-0.13, 8.125, 19.826], [1.683, 1.641, 21.864], [0.311, 3.877, 18.14], [0.06, 2.904, 19.966], [4.706, 4.463, 18.059], [5.186, 4.362, 22.064], [7.019, 8.873, 12.179], [8.687, 4.366, 22.068], [5.349, 6.971, 19.71], [3.781, 5.392, 20.226], [3.436, 1.595, 23.818], [-0.065, 6.847, 23.829], [3.438, 10.727, 22.348], [7.103, 2.966, 19.634], [6.937, 6.846, 23.824], [1.688, 4.366, 22.063], [4.838, 3.155, 15.943], [0.975, 9.684, 15.17], [6.83, 5.264, 16.263], [5.162, 3.604, 19.85], [-0.061, 4.036, 23.877], [9.194, 2.691, 17.884], [5.186, 8.142, 23.454], [-0.064, 10.729, 22.349], [4.999, 5.368, 15.974], [6.935, 4.036, 23.879], [3.116, 1.132, 16.164], [-0.064, 9.29, 23.877], [8.684, 1.642, 21.867], [9.775, 5.316, 17.21], [3.433, 2.737, 17.429], [4.43, 10.073, 13.876], [1.369, 2.148, 17.763], [8.721, 1.824, 19.725], [8.562, 9.224, 19.552], [8.686, 8.142, 23.455], [8.688, 6.893, 21.87], [3.438, 6.846, 23.826], [5.186, 2.89, 23.454], [5.184, 1.641, 21.868], [-0.064, 1.596, 23.82], [1.622, 1.497, 19.711], [6.935, 9.287, 23.878], [3.134, 10.593, 20.3], [5.184, 6.889, 21.87], [0.922, 5.545, 19.272], [8.686, 2.891, 23.453], [1.686, 8.143, 23.458], [4.612, 6.853, 17.618], [6.479, 5.431, 20.161], [-0.063, 5.481, 22.355], [5.187, 9.612, 22.062], [3.437, 5.48, 22.353], [6.937, 1.595, 23.825], [1.796, 8.914, 19.926], [6.937, 5.478, 22.352], [1.685, 6.893, 21.873], [1.687, 2.891, 23.45], [6.938, 10.729, 22.351], [3.436, 4.037, 23.878], [7.125, 3.168, 17.103], [9.825, 8.644, 13.787], [-0.114, 0.251, 20.282], [8.175, 9.777, 14.864], [4.833, 3.373, 11.699], [5.24, 10.455, 19.193], [8.582, 6.704, 13.208], [2.794, 9.273, 16.487], [5.458, 7.172, 14.968], [1.718, 7.463, 17.612], [6.167, 6.874, 12.92], [1.36, 1.135, 13.932], [-0.111, 0.328, 16.931], [8.855, 8.212, 17.716], [6.756, 8.446, 16.479], [8.617, 0.246, 18.319], [9.646, 1.471, 15.18], [5.171, 10.019, 16.677]]}, "run_times": ["melt and quench of 2 cells with the learned potential PET-MAD, 64 runs (162 atoms): 2,109 to 5,651 s each on 4 vCPUs (AMD EPYC, Intel Xeon).", "r²SCAN relaxation, 128 runs (162 atoms): 99 to 1,797 s each on 16 vCPUs (AMD EPYC, Intel Xeon).", "HSE06 single point, 4 runs (162 atoms): 420 to 709 s each on 16 vCPUs (AMD EPYC)."]}